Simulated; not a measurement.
{"formula": "Er2Mg2Ru", "space_group": "I4/mmm", "property": "surface energy and work function", "of": {"face": "(1 0 3)", "termination": "half a plane of Ru, with Er at 0.79 Å beneath it as cut"}, "method": {"name": "r²SCAN on a slab", "program": "our DFT code", "known_error": "In our r²SCAN tests, work functions were 0.2 eV too low on average and up to 0.7 (37 faces of 16 crystals), and five elements' mean surface energies within 21% of measurement; compounds' are untested."}, "notes": ["The surface stress is rough: in our test on one face of a metal, it went from 0.8 to 1.9 N/m with the mesh and the thickness.", "The cut leaves half of one plane on each side, and a face that ends in a whole plane can have very different values.", "The cut breaks 10.5 Er–Mg (3.44 Å), 10.5 Er–Ru (2.88 Å), 10.5 Mg–Mg (3.07 to 3.38 Å) and 5.2 Er–Er (3.38 Å) bonds per nm², for the two new faces together.", "The slab is bare and stoichiometric. A learned potential (PET-OMat) chose its cut and starting positions, from which r²SCAN relaxed it. A reconstruction may have been missed, and no other thickness was tried.", "The remaining notes are on the crystal's structure and ground state.", "Er is calculated as trivalent, with its 4f electrons held in the core, so their moment and levels are left out. Its PAW file is pslibrary's, regenerated with an added f projector that was set by agreement with VASP."], "values": {"surface_energy_J_per_m2": 1.25, "work_function_eV": 3.46, "tensile_surface_stress_averaged_over_directions_N_per_m": 0.3, "outer_atoms_move_out_from_slab_middle_A": {"Ru": -0.52}}, "structure": {"cell": {"a": 3.38, "c": 20.193}, "sites": [["Er", "4e", 0, 0, 0.4201], ["Mg", "4e", 0, 0, 0.2021], ["Ru", "2a", 0, 0, 0]], "relaxed_in": "r²SCAN", "starting_structure": "a calculated one from the Materials Project", "slab": {"atoms": 50, "thickness_A": 15.1, "surface_cell": {"a": 6.76, "b": 11.42, "gamma": 98.5}}}, "ground_state": {"method": "r²SCAN", "program": "our DFT code", "energy_above_hull_meV_per_atom": 0, "magnetic_order_without_4f_moments": "none"}, "notes_on_the_results": {"notes": ["Another cut of this face gives 1.3 J/m²."]}, "run_times": {"this_property": ["The learned potential PET-OMat, first guess at the structure, which DFT may not use (5 atoms): 10 s on 4 vCPUs (AMD EPYC).", "The learned potential PET-OMat, screening and relaxations of candidate slabs, 3 runs (at most 112 atoms): from 32 s (1 face) to 2.7 min (14 faces) on 16 vCPUs, summing to 3.8 min.", "Our DFT code, r²SCAN relaxation in a fixed cell, 6 runs (cell with vacuum): from 10 s (10 atoms, 121 k-points, 4 steps) to 3.7 min (50 atoms, 24 k-points, 6 steps) on 16 vCPUs, summing to 10 min.", "Our DFT code, r²SCAN single point, 5 runs: from 30 s (10 atoms, 256 k-points, cell with vacuum) to 95 s (5 atoms, 1,920 k-points) on 4 vCPUs (Intel Xeon), summing to 5.0 min.", "Our DFT code, r²SCAN single point, 6 runs: from 24 s (10 atoms, 880 k-points) to 4.2 min (50 atoms, 40 k-points, cell with vacuum) on 16 vCPUs, summing to 11 min.", "Together these used 7.0 vCPU-hours.", "These runs were for 6 cuts of its faces together."]}}